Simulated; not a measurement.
{"formula": "BaNi5Sb3", "space_group": "Cmcm", "property": "relaxed structure and formation energy", "method": {"name": "r²SCAN", "program": "dft", "known_error": "On compounds other than oxides and halides in our tests, it missed measured formation enthalpies by 0.06 eV per atom and volumes by 1.6% on average. Its competing phases and elements may have used any of our builds. Put on one zero, their energies agreed within 0.13 meV per atom in nine of ten, but about one magnetic run in fifty ended in another state."}, "notes": ["A learned potential took the relaxation's first steps, and DFT finished it. No distortion of lower symmetry was looked for, except any that an order of spins or orbitals brings, so the crystal may be unstable against one.", "The values with spin–orbit coupling rest on a further run, with no atom moved. All the others leave it out.", "The hull is built from a list of measured and predicted phases of these elements, in the same method. Most of those were relaxed by a learned potential and then loosely by DFT, which in a few left the potential's cell as it was.", "In our tests the cohesive energies of 22 transition metals missed by 0.4 eV per atom on average, and a compound carries its elements' errors in proportion.", "The states at the Fermi level are averaged over about 0.1 eV.", "A label such as Ni1 counts that element's sites, in the structure's order.", "The formation energy is relative to bcc Ba, ferromagnetic fcc Ni and rhombohedral Sb.", "Our list of phases has no other structure of this formula, so none was compared."], "structure": {"cell": {"a": 4.066, "b": 12.865, "c": 12.598}, "sites": [["Ba", "4c", 0, 0.1806, 0.25], ["Ni", "4a", 0, 0, 0], ["Ni", "8f", 0, 0.1808, 0.5712], ["Ni", "8f", 0, 0.4609, 0.1443], ["Sb", "4c", 0, 0.9053, 0.25], ["Sb", "8f", 0, 0.3726, 0.5352]], "relaxed_in": "r²SCAN", "before_relaxation": {"source": "a calculated one from the Alexandria database", "space_group": "Cmcm", "cell": {"a": 4.102, "b": 12.965, "c": 12.703}, "sites": [["Ba", "4c", 0, 0.1807, 0.25], ["Ni", "4a", 0, 0, 0], ["Ni", "8f", 0, 0.1813, 0.5719], ["Ni", "8f", 0, 0.461, 0.1448], ["Sb", "4c", 0, 0.9058, 0.25], ["Sb", "8f", 0, 0.3727, 0.5353]]}}, "values": {"formation_energy_eV_per_atom": -0.378, "energy_above_hull_meV_per_atom": 12, "cohesive_energy_eV_per_atom": 4.04, "band_gap_eV": 0.0, "states_at_fermi_level_per_eV_per_atom": 0.55, "unenhanced_sommerfeld_coefficient_mJ_per_K2_per_mol_of_atoms": 1.29, "density_g_per_cm3": 8.02, "volume_Å3_per_atom": 18.3, "magnetic_order": "none", "formation_energy_with_spin_orbit_eV_per_atom": -0.376, "band_gap_with_spin_orbit_eV": 0.0, "states_at_fermi_level_with_spin_orbit_per_eV_per_atom": 0.55, "dimensions_of_bonding": 3, "is_polar": false, "nearest_neighbours_Å": {"Ni–Ni": 2.49, "Ni–Sb": 2.51, "Ba–Sb": 3.45}, "neighbours": {"Ba": "7 Sb (4 at 3.45, 2 at 3.53 and 1 at 3.54 Å), 14 Ni at 3.52 to 4.05 Å and 2 Ba at 4.07 Å", "Ni1": "6 Ni (2 at 2.49 and 4 at 2.77 Å) and 4 Sb at 2.65 Å", "Ni2": "3 Ni (1 at 2.49 and 2 at 2.88 Å), 4 Sb (2 at 2.51 and 2 at 2.53 Å) and 2 Ba at 3.52 Å [2 more Ni at 3.24 Å]", "Ni3": "4 Sb (3 at 2.53 and 1 at 2.54 Å), 5 Ni (1 at 2.66, 2 at 2.77 and 2 at 2.88 Å) and 3 Ba (2 at 3.73 and 1 at 3.84 Å) [1 more Ni at 3.77 Å]", "Sb1": "6 Ni (2 at 2.51 and 4 at 2.53 Å) and 3 Ba (2 at 3.53 and 1 at 3.54 Å) [2 more Ni at 3.38 Å]", "Sb2": "7 Ni at 2.51 to 2.65 Å, 1 Sb at 3.40 Å and 2 Ba at 3.45 Å"}, "lowest_mixture_of_other_formulas": [{"formula": "BaNi2Sb2", "space_group": "C2/m", "share_of_atoms": 0.556, "formation_energy_eV_per_atom": -0.601, "structure_is_by_analogy": true}, {"formula": "NiSb", "space_group": "P6_3/mmc", "share_of_atoms": 0.222, "formation_energy_eV_per_atom": -0.255, "structure_is_from": "the Materials Project"}, {"formula": "Ni", "share_of_atoms": 0.222}], "energy_above_that_mixture_meV_per_atom": 12}, "notes_on_the_results": {"notes": ["The relaxed crystal is itself among the listed phases, one from Alexandria.", "No lower state came from starting with parallel or opposed spins."]}, "run_times": {"relaxation_and_ground_state": ["The learned potential PET-OMat, first guess at the structure, which DFT may not use (18 atoms): 10 s on 4 vCPUs (AMD EPYC).", "r²SCAN single point, 11 runs: from 17 s (18 atoms, 96 k-points, light settings) to 3.1 min (36 atoms, 48 k-points, spin-polarised, light settings) on 4 vCPUs, summing to 16 min.", "r²SCAN relaxation (18 atoms, 108 k-points, 4 steps): 59 s on 4 vCPUs (Intel Xeon 6975P-C).", "r²SCAN single point with band energies (18 atoms, 180 k-points, bands at 124 k-points): 1.7 min on 4 vCPUs (Intel Xeon 6975P-C).", "r²SCAN single point with density of states (18 atoms, 96 k-points, 768-point k-mesh for the density of states): 72 s on 4 vCPUs (Intel Xeon 6975P-C).", "r²SCAN+SOC single point with density of states (18 atoms, 96 k-points, 768-point k-mesh for the density of states): 7 s on one H100 GPU.", "Together these used 79 vCPU-minutes and 7 s of an H100."]}}